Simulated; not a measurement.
{"formula": "Al2AsP", "space_group": "P-4m2", "property": "second-order optical susceptibility", "method": {"name": "r²SCAN perturbation theory to third order, for the electrons at low frequency with the ions held", "program": "The DFT code, with our own scripts for the figures over directions", "known_error": "In our tests on 17 crystals with gaps over 1.5 eV in r²SCAN, a main entry was typically 15% from the one measured with infrared light and at worst 3 times it, in NaNO₂, and small entries were far rougher."}, "notes": ["The response has local fields but no excitons, and keeps r²SCAN's own gap, which is about 1.6 eV on its k-mesh, though a mesh can miss the band edges.", "d is half of χ⁽²⁾, in Voigt's notation with x, y and z along a, b and c. Symmetry, and Kleinman's at low frequency, gives the entries that aren't listed, and all change sign in the inverted crystal.", "A powder's d is Kurtz and Perry's root mean square over orientations, which ignores phase matching. The largest d is a size, without its sign.", "A direction in square brackets is a lattice vector's.", "The remaining notes are on the crystal's structure and ground state.", "The gap in r²SCAN is typically 20 to 30% too narrow, by our tests."], "structure": {"cell": {"a": 3.943, "c": 5.578}, "sites": [["Al", "2g", 0, 0.5, 0.2581], ["As", "1a", 0, 0, 0], ["P", "1c", 0.5, 0.5, 0.5]], "relaxed_in": "r²SCAN", "starting_structure": "a calculated one, made by putting other elements into a structure from the Materials Project or the Crystallography Open Database and relaxing it with the learned potential PET-OMat"}, "values": {"powder_d_pm_per_V": 17.3, "largest_d_with_pump_and_harmonic_polarised_alike_pm_per_V": 23.7, "light_polarised_for_that_d": "along [201]", "d_pm_per_V": {"d31": 20.5}, "refractive_indices_for_light_polarised": {"across c": 2.783, "along c": 2.786}, "miller_ratio_pm_per_V": 0.056}, "ground_state": {"method": "r²SCAN", "program": "dft", "energy_above_hull_meV_per_atom": 7, "magnetic_order": "none"}, "notes_on_the_results": {"notes": ["Miller's ratio is the powder's d over the cube of the mean linear susceptibility. The run bounds its own numerical error at 0.02 pm/V in an entry of d."]}, "run_times": {"this_property": ["r²SCAN DFPT Raman tensors and χ⁽²⁾ with their ground state (4 atoms, 144 k-points, 968-point k-mesh for the density and further k-points of its own for the field's response): 41 s on 16 vCPUs (AMD EPYC)."]}}